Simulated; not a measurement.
{"formula": "Cs2NaTlCl4", "space_group": "P2/m", "property": "spin–orbit splittings at the band edges", "method": {"name": "r²SCAN with spin–orbit coupling", "program": "dft", "known_error": "In our tests on 11 semiconductors with no atom heavier than tellurium, r²SCAN's split-off energies were typically 5% under the measured ones (in Carrier and Wei, arXiv:cond-mat/0403409), while its gaps are usually too narrow, and its spin splittings have had only one test against measurement (Sakano et al., arXiv:1205.3005)."}, "notes": ["The bands, and so the gap, were made self-consistent with spin–orbit coupling, with no atom moved.", "The crystal has an inversion, which with time reversal keeps every level twofold, so no band's spins are split.", "Coordinates of k are in the reciprocal axes of the conventional cell.", "The remaining notes are on the crystal's structure and ground state.", "Without spin–orbit coupling, the gap in r²SCAN+rVV10 of a halide of Tl or Pb is typically about 10% too narrow.", "With spin–orbit coupling a gap in r²SCAN+rVV10 is usually too narrow, so it needn't be nearer the real one than the gap without."], "structure": {"cell": {"a": 7.909, "b": 4.515, "c": 7.955, "beta": 108.7}, "sites": [["Cs", "1a", 0, 0, 0], ["Cs", "1e", 0.5, 0.5, 0], ["Na", "1f", 0, 0.5, 0.5], ["Tl", "1g", 0.5, 0, 0.5], ["Cl", "2m", 0.2204, 0, 0.7074], ["Cl", "2n", 0.24, 0.5, 0.2879]], "relaxed_in": "r²SCAN+rVV10", "starting_structure": "a calculated one from the Alexandria database"}, "values": {"r²SCAN_gap_without_the_coupling_eV": 3.98, "r²SCAN_gap_with_the_coupling_eV": 3.8, "valence_top_at": "zone-boundary point k = (0, 0.5, 0.5)", "conduction_bottom_at": "zone-boundary point k = (0, 0, 0.5)", "valence_spin_splitting_meV": 0, "valence_spin_splitting_coefficient_α_eV_Å": 0, "conduction_spin_splitting_meV": 0, "conduction_spin_splitting_coefficient_α_eV_Å": 0}, "ground_state": {"method": "r²SCAN+rVV10", "program": "dft", "energy_above_hull_meV_per_atom": 74, "magnetic_order": "none"}, "notes_on_the_results": {"notes": ["Without the coupling, neither edge is a threefold level that lies clear of the other bands, so no split-off energy is given."]}, "run_times": {"this_property": ["r²SCAN single point, 2 runs (8 atoms): 10 s (32 k-points) and 16 s (128 k-points) on 4 vCPUs (Intel Xeon).", "r²SCAN single point with band energies (8 atoms, 32 k-points, bands at 102 k-points): 8 s on 16 vCPUs (Intel Xeon).", "r²SCAN single point with band energies, 2 runs (8 atoms, 32 k-points): 10 s (bands at 22 k-points) and 12 s (bands at 33 k-points) on 4 vCPUs (Intel Xeon).", "r²SCAN+SOC single point with band energies (8 atoms, 32 k-points, with a search for the band edges over many further k-points): 10 s on 16 vCPUs (Intel Xeon).", "Together these used 8.0 vCPU-minutes."]}}